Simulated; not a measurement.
{"formula": "Sr2AgAu4Ge3", "space_group": "P-4m2", "property": "orbital make-up of the electronic states", "method": {"name": "r²SCAN, with Löwdin's projections of the states", "program": "our DFT code", "known_error": "In our tests on 61 crystals, our DFT code and VASP agreed within 0.05 eV on a centre and 1 point on a share nine times in ten, but another choice of orbitals often changes a share by 10 to 60% of itself, and typically moves a centre by 0.1 eV, or by 0.3 for an early metal's d and 0.7 for a metal's p."}, "notes": ["Our DFT code projects the states on free atoms' orbitals, made orthogonal by Löwdin's method, and our own script averages over energy, so counts and shares are approximate.", "A shell's centre is the mean energy of the middle 80% of its filled states, over all its element's atoms, and its marks are the means around their 10% and 90% points. Its count includes its share of the bonds, so a formally empty shell has one too.", "Energies are from the Fermi level, and states are counted down to −12 eV, or −17 for Ge 4s and Ge 4p. A shell may have gaps between its marks, so its centre is a mean and needn't be a level. Weight in a distant band can pull a mark far out, and the centre too.", "Densities of states are of both spins, and are converged to about 5%, except beside narrow peaks and in dips. Those at the Fermi level are averaged over about 0.1 eV, so beside a steep edge they take in its tail.", "The rest of the states lies in shells that aren't named, such as most elements' outer s, or in no orbital, as between the atoms. Most metals' empty p shells aren't projected on, so their neighbours' counts and shares take in part of that weight.", "The empty d shell of Sr is projected on for the shares, and not for the counts.", "The d shell of Sr is wide enough to take in part of the neighbours' states, so its weight at the Fermi level can be too high.", "These states are calculated without spin–orbit coupling, which would split Au 5d."], "structure": {"cell": {"a": 4.534, "c": 10.615}, "sites": [["Sr", "2g", 0, 0.5, 0.2525], ["Ag", "1a", 0, 0, 0], ["Au", "1c", 0.5, 0.5, 0.5], ["Au", "1d", 0, 0, 0.5], ["Au", "2g", 0, 0.5, 0.8629], ["Ge", "1b", 0.5, 0.5, 0], ["Ge", "2g", 0, 0.5, 0.6268]], "relaxed_in": "r²SCAN", "starting_structure": "a calculated one from the Alexandria database"}, "values": {"filled_shells": {"Ag 4d": {"electrons_per_atom": 9.9, "centre_eV": -4.78, "lower_mark_eV": -6.0, "upper_mark_eV": -3.3}, "Au 5d": {"electrons_per_atom": 9.7, "centre_eV": -4.97, "lower_mark_eV": -6.1, "upper_mark_eV": -3.3}, "Ge 4s": {"electrons_per_atom": 1.7, "centre_eV": -8.57, "lower_mark_eV": -10.3, "upper_mark_eV": -2.3}, "Ge 4p": {"electrons_per_atom": 3.3, "centre_eV": -3.11, "lower_mark_eV": -6.3, "upper_mark_eV": -0.4}}, "states_at_the_fermi_level_per_eV_per_atom": 0.34, "mean_states_per_eV_per_atom_in_ranges_from_the_fermi_level": {"−1.5 to 0 eV": 0.41, "−0.3 to 0 eV": 0.39, "0 to 0.3 eV": 0.34, "0 to 1.5 eV": 0.32}, "shares_at_the_fermi_level_percent": {"Ge 4p": 46, "Sr 4d": 20, "Au 5d": 13, "Ge 4s": 4, "Ag 4d": 1, "the rest": 16}, "states_at_the_fermi_level_per_eV_per_atom_of_its_element": {"Sr 4d": 0.33, "Ag 4d": 0.044, "Au 5d": 0.11, "Ge 4s": 0.047, "Ge 4p": 0.52}}, "ground_state": {"method": "r²SCAN", "program": "our DFT code", "energy_above_hull_meV_per_atom": 19, "magnetic_order": "none"}, "notes_on_the_results": {"notes": ["Within 1.5 eV of the Fermi level the density of states, per eV and atom and averaged over about 0.1 eV, is highest (0.45) at −0.55 eV. Within 1.5 eV of the Fermi level it is lowest (0.26) at the upper end of that range."]}, "run_times": {"this_property": ["Our DFT code, r²SCAN single point with density of states, 2 runs (10 atoms, 256 k-points, 1,575-point k-mesh for the density of states): 37 to 38 s each on 16 vCPUs (AMD EPYC).", "Of these, the runs added for the analysis of the shells (methods run: r²SCAN) used 10 vCPU-minutes.", "Of these, the runs added for the analysis of the Fermi level (methods run: r²SCAN) used 9.9 vCPU-minutes.", "A calculation may also rest on runs that weren't added for it."]}}